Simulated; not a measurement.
{"formula": "CuInS2", "space_group": "I-42d", "property": "relaxed structure and ground state", "method": {"name": "LDA", "program": "dft", "in_general": "The crystal is relaxed with density functional theory in a plane-wave PAW code, using LDA, the local density approximation, with spin. DFT starts from a learned potential's guess (PET-MAD or PET-OMat) where that lies near the starting structure, and from the starting structure too where the guess goes far. A few collinear magnetic orders are tried wherever a moment survives, and the relaxation keeps the starting symmetry unless such an order lowers it. All this is at 0 K, for perfectly ordered crystals, without zero-point energy, spin–orbit coupling, a Hubbard U or long-range dispersion forces.", "caveats": ["Its PAW files were made for PBE, and in tests two programs' LDA formation energies typically differed by 0.01 eV per atom, and by 0.02 in oxides."]}, "structure": {"cell": {"a": 5.427, "c": 10.927}, "sites": [["Cu", "4a", 0, 0, 0], ["In", "4b", 0, 0, 0.5], ["S", "8d", 0.2156, 0.25, 0.125]], "relaxed_in": "LDA", "starting_structure": "a measured one from the Crystallography Open Database", "before_relaxation": {"space_group": "I-42d", "cell": {"a": 5.523, "c": 11.12}, "sites": [["Cu", "4a", 0, 0, 0], ["In", "4b", 0, 0, 0.5], ["S", "8d", 0.214, 0.25, 0.125]]}}, "values": {"volume_Å3_per_atom": 20.11, "density_g_per_cm3": 5.01, "formation_energy_eV_per_atom": -0.533, "band_gap_eV": 0.0, "magnetic_order": "none"}, "measured": ["Measured at an unlisted temperature: a = 5.523 Å and c = 11.120 Å (Brandt et al., Solid State Communications, 1973; COD 9009929). The relaxed volume is 5.1% smaller. In the measured cell, the relaxed fractional coordinates put every atom within 0.01 Å of its measured place."], "notes_on_the_results": {"notes": ["Relaxed CuInS₂: space group I-42d, 8 atoms in the primitive cell, 20.11 Å³ per atom, 5.01 g/cm³", "Neighbours: Cu has 4 S at 2.25 Å [CuS₄ tetrahedron, angles 105 to 112°]. In has 4 S at 2.47 Å [InS₄ tetrahedron]. S has 2 Cu at 2.25 Å and 2 In at 2.47 Å. The shortest Cu–In distance is 3.84 Å, Cu–Cu 3.85 Å and In–In 3.85 Å.", "Formation energy: −0.533 eV per atom, from fcc Cu (space group Fm-3m), tetragonal In (space group I4/mmm) and orthorhombic S₈ (space group Fddd).", "Magnetism: no moments. No lower state came from starting with parallel spins.", "Band gap (LDA): none, or under 0.05 eV, as the valence and conduction bands touch or nearly do. They are at most 0.03 eV apart, and the search goes no further. The density of states at the Fermi level, averaged over about 0.1 eV, is under 0.02 per eV per atom."]}, "run_times": {"this_calculation": ["LDA single point, 5 runs (8 atoms): from 5 s (200 k-points, light settings) to 15 s (200 k-points, spin-polarised, light settings) on 4 vCPUs, summing to 56 s.", "LDA relaxation (8 atoms, 245 k-points, 5 steps): 38 s on 4 vCPUs (Intel Xeon).", "LDA single point with band energies, 2 runs (8 atoms, 288 k-points): 10 s (bands at 3 k-points) and 32 s (bands at 153 k-points) on 4 vCPUs.", "LDA single point with band energies (8 atoms, 288 k-points, bands at 399 k-points): 11 s on 16 vCPUs (AMD EPYC).", "Together these used 12 vCPU-minutes."]}}